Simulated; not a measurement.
{"formula": "TiNiAs2", "space_group": "Pnma", "property": "Bader charges", "method": {"name": "r²SCAN, with Bader's analysis of the density", "program": "our DFT code", "known_error": "In our tests on over 100 crystals, our DFT code's and VASP's mean charges of an element differed by 0.01 e in the median, and by about 0.3 e at most, in perchlorates, where our DFT code's match a calculation with all the electrons."}, "notes": ["Sites are numbered by element in the order of the structure's list, and are given only where an element's atoms differ by 0.05 e or more.", "A Bader charge is not an oxidation state: in a salt it's usually smaller, and in an alloy it also counts how the atoms share the space.", "Our own script averages the atoms' charges, and gives any maximum of the density on a bond between two like atoms of a non-metal or metalloid to those atoms.", "Electrons between the atoms, as in an electride, count as an atom's unless the density has a maximum there."], "structure": {"cell": {"a": 5.458, "b": 3.487, "c": 12.66}, "sites": [["Ti", "4c", 0.0114, 0.25, 0.1688], ["Ni", "4c", 0.0162, 0.25, 0.4095], ["As", "4c", 0.1488, 0.25, 0.6958], ["As", "4c", 0.1992, 0.25, 0.9618]], "relaxed_in": "r²SCAN", "starting_structure": "a calculated one from the Alexandria database"}, "values": {"mean_charges_e": {"Ti": 1.42, "Ni": 0.01, "As": -0.71}, "charges_of_unlike_sites_e": {"As1": -0.83, "As2": -0.6}, "mean_basin_volumes_Å3": {"Ti": 10.0, "Ni": 12.0, "As": 19.1}}, "ground_state": {"method": "r²SCAN", "program": "our DFT code", "energy_above_hull_meV_per_atom": 41, "magnetic_order": "none"}, "run_times": {"this_property": ["Our DFT code, r²SCAN single point with Bader charges (16 atoms, 378 k-points): 24 s on 16 vCPUs (AMD EPYC)."]}}